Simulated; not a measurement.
{"formula": "CeRhAs", "space_group": "Pnma", "property": "surface energy and band edges", "of": {"face": "(1 0 1)", "termination": "As, with Rh at 0.38 Å beneath it as cut"}, "method": {"name": "r²SCAN on a slab", "program": "dft", "known_error": "Magnets with a gap are untested, and on ten faces of other crystals ionisation energies were on average 0.8 eV too low in r²SCAN and 0.4 eV off in HSE06, and up to 1.7 and 1.1 too low."}, "notes": ["The slab was started in the crystal's magnetic order, and no other was tried at the face.", "Its f electrons can settle in other orbitals than the crystal's, which isn't checked directly. In our tests that moved a metal's surface energy by about 0.1 J/m², and made an oxide's far too high.", "The band edges given are the crystal's own.", "The surface stress is rough: in our test on one face of a metal, it went from 0.8 to 1.9 N/m with the mesh and the thickness.", "The moments are sizes, for each element's outermost atoms, however deep those lie. Each is within a sphere whose radius is about 0.4 of its atom's shortest bond, so a change in that bond at the face changes the value by that alone.", "The slab's atoms weren't shaken in DFT, so any distortion that orders the orbitals at the face may have been missed. In our tests with a U on six faces whose ions have a choice of orbitals, shaking lowered two surface energies, by 12 and 23%.", "The slab is bare and stoichiometric. A learned potential (PET-OMat) chose its cut and starting positions, from which r²SCAN relaxed it, with its middle held. A reconstruction may have been missed.", "The remaining notes are on the crystal's structure and ground state.", "r²SCAN leaves the 4f electron of trivalent Ce at the Fermi level, which can make an insulator a metal. A partly filled 4f shell has several states in r²SCAN, and a calculation can end in one that is up to 0.1 eV per atom above the lowest.", "In our tests on intermetallic compounds and pnictides of trivalent Ce, HSE06 closed so narrow a gap in about half, and widened it in most others. So the gap in r²SCAN can be too wide as well as too narrow, and the crystal may be a metal.", "r²SCAN can choose the wrong magnetic order, or give one to a crystal that really has none."], "caution": "Some of these results are doubtful; see the notes after them.", "values": {"surface_energy_J_per_m2": 1.01, "ionisation_energy_eV": 3.92, "electron_affinity_eV": 3.8, "work_function_eV": 3.88, "gap_at_face_eV": 0.0, "tensile_surface_stress_averaged_over_directions_N_per_m": 0.7, "outer_atoms_move_out_from_slab_middle_A": {"As": -0.16}, "moment_within_spheres_of_topmost_atoms_μB": {"Ce": 0.86}, "their_moment_within_spheres_in_the_crystal_μB": {"Ce": 0.37}}, "structure": {"cell": {"a": 7.688, "b": 4.431, "c": 7.137}, "sites": [["Ce", "4c", -0.0091, 0.25, 0.2314], ["Rh", "4c", 0.2551, 0.25, 0.557], ["As", "4c", 0.2792, 0.25, 0.9053]], "relaxed_in": "r²SCAN", "starting_structure": "a measured one from the Crystallography Open Database", "slab": {"atoms": 72, "thickness_A": 15.7, "surface_cell": {"a": 8.86, "b": 11.38, "gamma": 112.8}}}, "ground_state": {"method": "r²SCAN", "program": "dft", "energy_above_hull_meV_per_atom": 0, "magnetic_order": "antiferromagnetic"}, "notes_on_the_results": {"notes": ["The slab has no gap. That may be because its faces have states of their own, but also because its d or f electrons have filled other orbitals than in the crystal, so all its values are doubtful.", "HSE06 finds no gap in the crystal.", "The surface stress isn't converged with thickness: a thinner slab gives 1.1 N/m.", "The cut breaks 12.9 Ce–As (3.06 to 3.10 Å), 4.3 Ce–Rh (3.09 Å) and 4.3 Rh–As (2.49 Å) bonds per nm², besides 8.6 Ce–Rh (3.27 to 3.29 Å) and 4.3 Ce–Ce (3.85 Å) contacts, for the two new faces together."]}, "run_times": {"this_property": ["The learned potential PET-OMat, first guess at the structure, which DFT may not use (24 atoms): 12 s on 4 vCPUs (Intel Xeon).", "The learned potential PET-OMat, screening and relaxations of candidate slabs, 3 runs (at most 96 atoms): from 86 s (1 face) to 8.0 min (13 faces) on 16 vCPUs, summing to 11 min.", "r²SCAN relaxation in a fixed cell, 8 runs (spin-polarised, cell with vacuum): from 85 s (48 atoms, 9 k-points, 6 steps) to 92 min (48 atoms, 20 k-points, 16 steps) on 16 vCPUs (Intel Xeon), summing to 2.3 h.", "r²SCAN single point, 8 runs (spin-polarised): from 2.5 min (24 atoms, 441 k-points) to 13 min (48 atoms, 35 k-points, cell with vacuum) on 16 vCPUs (Intel Xeon), summing to 51 min.", "HSE06 single point with band energies, 2 runs (24 atoms, 20 k-points, bands at 3 k-points, spin-polarised): 40 to 63 min each on 32 vCPUs (Intel Xeon).", "PBEsol+U single point, with its SCF unconverged (24 atoms, 6 k-points, spin-polarised): 2.7 min on 4 vCPUs (AMD EPYC).", "PBEsol+U single point, 2 runs (24 atoms, 6 k-points, spin-polarised): 2.6 to 9.3 min each on 4 vCPUs (AMD EPYC).", "PBEsol+U search for the lowest filling of the orbitals (24 atoms, 6 k-points, spin-polarised, light settings): 3.3 min on 4 vCPUs (AMD EPYC).", "r²SCAN single point with band energies, 2 runs (24 atoms, bands at 1 k-point, spin-polarised): 16 s (20 k-points) and 41 s (48 k-points) on 16 vCPUs (Intel Xeon).", "Together these used 110 vCPU-hours.", "These runs were for 3 cuts of its faces together."]}}